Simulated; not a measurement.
{"material": "amorphous Si₈₁H₁₉ at 2.246 g/cm³", "family": "covalent amorphous films", "design": {"base": "Si", "second": "H", "second_percent": 19, "third": null, "third_percent": 0, "fourth": null, "fourth_percent": 0, "packing": 100}, "nominal_atomic_percent": {"H": 19.0, "Si": 81.0}, "method": "One cell of this glass, which learned potentials quenched from the melt and DFT then relaxed. One cell's values scatter about the glass's. Springs hindered gas molecules from forming while it was hot, and where there is Si they also hinder any O from bonding to C or H. The density is an input. So fast a quench leaves far more dangling bonds than a real film has, and the composition may really crystallise or unmix. VASP then calculated the cells in r²SCAN+rVV10 at one k-point, without spin. A learned potential proposes how the ions follow a strain or a field, and directions in which it slides are pinned. That can leave one cell's modulus a fifth too high. The moduli are Voigt's averages, an upper bound. Neighbours are counted within 0.4 Å of the sum of their covalent radii but not across four-membered rings, and their means are over the atoms other than hydrogen. The mean bond length averages each kind of bond's median, and leaves out bonds to hydrogen. The formation energy is from the elements' crystals and molecules, with no correction. The electrons' responses are plain r²SCAN's. The spectrum is of independent electrons on a finer mesh, with the empty bands raised by HSE06's shift. The index is at 633 nm, from ε∞ in a finite field, with that spectrum's dispersion.", "check_against_measurements": {"summary": "Against measurements on deposited films, at their measured densities, this method's mean error, and its root-mean-square error in a change, were: Young's modulus 15% high and 31% (9 cases, and 4 with no value); index 31% high and 76% (10 cases, and 7 with no value); dielectric constant κ 4% low and 23% (13 cases, and 1 with no value). Over amorphous materials of all sorts, they were 1% high and 2% for 50 bond lengths, and 1% high and 13% for 53 coordination numbers. The index did no better than predicting no change. No formation energy or thermal conductivity was compared.", "properties": {"Young's modulus": {"bar": "missed, with an error in a change of 31%, against a bar of 22% and 143% for predicting no change", "least_change_taken_as_resolved": "37%"}, "dielectric constant κ": {"bar": "missed, with an error in a change of 23%, against a bar of 15% and 40% for predicting no change", "least_change_taken_as_resolved": "27%"}, "mean bond length": {"bar": "missed, with an error in a change of 2.7% among films, against a bar of 2% and 22% for predicting no change", "least_change_taken_as_resolved": "4%"}, "mean coordination number": {"bar": "missed, with an error in a change of 13% (15% among films), against a bar of 10% and 69% for predicting no change", "least_change_taken_as_resolved": "17%"}}, "failed": {"refractive index": "an error in a change of 76%, against a bar of 3.5% and 18% for predicting no change"}}, "atoms_in_the_cell": {"H": 22, "Si": 93}, "density_g_per_cm3": 2.246, "youngs_modulus_gpa": 101.915, "mean_coordination": 4.0, "mean_bond_length_angstrom": 2.331, "formation_energy_ev_per_atom": 0.2, "pressure_gpa": 3.405, "static_dielectric_constant": 13.097, "refractive_index": 3.946, "bulk_modulus_gpa": 73.853, "shear_modulus_gpa": 40.124, "electronic_dielectric_constant": 11.562, "hse06_gap_between_levels_at_gamma_ev": 1.013, "failures": [], "structure_from_the_learned_potential": {"cubic_cell_side_angstrom": 12.488, "positions_angstrom": {"H": [[12.051, 1.145, 5.266], [7.63, 11.072, 8.646], [5.039, 12.337, 9.006], [11.788, 10.614, 3.986], [0.003, 0.175, 7.128], [10.49, 9.579, 8.846], [4.597, 11.453, 4.691], [4.511, 2.169, 8.909], [10.044, 11.273, 6.809], [2.052, 1.285, 3.426], [2.997, 3.11, 9.702], [2.86, 11.389, 8.863], [2.315, 7.591, 4.307], [1.47, 2.904, 7.334], [2.215, 2.559, 4.938], [3.035, 1.611, 6.937], [4.923, 3.869, 10.374], [0.455, 11.841, 5.141], [4.982, 5.128, 0.261], [4.375, 10.849, 6.98], [2.626, 0.006, 5.718], [11.506, 9.949, 7.404]], "Si": [[10.532, 4.989, 12.473], [12.118, 6.488, 3.879], [10.109, 10.09, 10.18], [9.566, 6.9, 9.214], [5.622, 10.084, 11.154], [7.919, 2.748, 11.743], [0.533, 7.15, 1.817], [2.742, 1.86, 0.459], [6.153, 1.302, 11.529], [4.946, 5.491, 4.761], [5.325, 2.032, 4.581], [10.731, 1.271, 0.787], [2.201, 6.105, 9.376], [10.686, 4.668, 3.666], [9.04, 6.809, 5.667], [0.361, 7.12, 10.37], [10.926, 8.044, 5.086], [9.249, 11.14, 5.557], [7.185, 10.127, 5.887], [7.845, 7.171, 0.027], [12.162, 8.717, 6.91], [12.006, 0.018, 2.165], [4.44, 11.285, 1.982], [2.954, 7.873, 5.628], [7.249, 11.743, 11.586], [6.252, 8.565, 7.372], [9.618, 0.968, 8.545], [9.576, 8.085, 11.222], [7.765, 0.613, 2.654], [2.506, 6.067, 7.048], [4.204, 2.43, 6.556], [9.544, 4.885, 10.327], [1.756, 0.554, 2.168], [1.726, 3.673, 4.088], [9.046, 0.753, 4.614], [8.763, 2.255, 1.363], [6.654, 8.871, 4.018], [1.828, 9.544, 6.647], [0.351, 3.116, 8.296], [9.903, 4.68, 5.873], [11.461, 7.087, 12.466], [5.006, 2.109, 0.883], [7.16, 5.121, 2.604], [11.562, 1.857, 11.309], [7.907, 3.745, 6.478], [4.821, 8.947, 9.227], [12.072, 10.804, 11.152], [6.036, 1.024, 6.587], [2.696, 9.912, 8.767], [8.549, 11.675, 9.661], [10.446, 9.966, 3.984], [4.612, 1.015, 9.821], [1.773, 3.928, 12.397], [11.269, 1.214, 4.002], [12.119, 3.416, 0.572], [4.374, 4.72, 6.839], [9.666, 2.602, 10.174], [7.537, 5.061, 11.484], [5.251, 4.325, 1.493], [0.885, 5.303, 5.522], [5.309, 11.448, 5.993], [11.691, 6.939, 8.363], [11.793, 4.886, 7.183], [12.209, 3.096, 2.963], [11.994, 0.911, 8.322], [5.754, 5.061, 10.056], [7.801, 6.928, 7.664], [6.209, 9.845, 2.012], [8.276, 1.523, 6.679], [1.8, 3.92, 10.02], [5.44, 0.781, 2.682], [6.663, 3.921, 4.504], [2.426, 5.888, 1.174], [5.207, 7.734, 5.387], [2.414, 10.906, 2.985], [11.83, 10.531, 0.985], [9.416, 7.488, 1.713], [0.476, 0.285, 10.361], [1.172, 9.269, 10.439], [5.884, 8.382, 0.272], [6.485, 4.996, 7.864], [9.228, 4.466, 1.882], [4.249, 6.846, 10.188], [8.034, 7.082, 3.569], [3.813, 7.363, 12.431], [7.987, 11.191, 1.295], [1.839, 11.351, 5.205], [2.742, 0.474, 11.094], [1.184, 9.364, 1.746], [2.473, 9.253, 12.333], [3.493, 4.842, 2.994], [9.785, 9.791, 1.756], [3.787, 11.133, 12.185]]}}, "structure_relaxed_by_dft": {"cubic_cell_side_angstrom": 12.488, "positions_angstrom": {"H": [[12.037, 1.175, 5.314], [7.608, 11.087, 8.626], [5.053, 12.336, 8.993], [11.816, 10.596, 3.98], [0.047, 0.128, 7.148], [10.485, 9.6, 8.815], [4.585, 11.412, 4.681], [4.541, 2.213, 8.934], [10.059, 11.301, 6.827], [2.066, 1.264, 3.421], [3.008, 3.084, 9.686], [2.828, 11.409, 8.876], [2.307, 7.627, 4.306], [1.508, 2.928, 7.349], [2.202, 2.492, 4.895], [3.031, 1.614, 7.038], [4.917, 3.881, 10.463], [0.434, 11.869, 5.112], [4.995, 5.146, 0.261], [4.361, 10.82, 6.974], [2.64, 0.04, 5.687], [11.509, 9.973, 7.431]], "Si": [[10.538, 4.982, 12.461], [12.115, 6.488, 3.882], [10.096, 10.094, 10.155], [9.587, 6.898, 9.168], [5.622, 10.077, 11.15], [7.927, 2.755, 11.724], [0.518, 7.129, 1.8], [2.745, 1.856, 0.456], [6.157, 1.304, 11.523], [4.941, 5.487, 4.793], [5.287, 2.012, 4.589], [10.761, 1.314, 0.825], [2.183, 6.121, 9.361], [10.665, 4.68, 3.661], [9.02, 6.796, 5.663], [0.338, 7.093, 10.41], [10.917, 8.038, 5.103], [9.276, 11.153, 5.564], [7.205, 10.14, 5.869], [7.862, 7.199, 0.04], [12.164, 8.745, 6.916], [12.01, 12.488, 2.167], [4.428, 11.284, 1.978], [2.951, 7.894, 5.631], [7.246, 11.738, 11.587], [6.258, 8.583, 7.36], [9.636, 0.96, 8.529], [9.567, 8.085, 11.184], [7.755, 0.609, 2.661], [2.485, 6.064, 7.027], [4.209, 2.401, 6.594], [9.577, 4.894, 10.297], [1.767, 0.54, 2.159], [1.738, 3.631, 4.06], [9.05, 0.764, 4.616], [8.74, 2.239, 1.352], [6.659, 8.871, 4.012], [1.826, 9.575, 6.639], [0.364, 3.12, 8.297], [9.889, 4.663, 5.874], [11.392, 7.102, 0.025], [5.015, 2.112, 0.882], [7.173, 5.092, 2.624], [11.571, 1.858, 11.318], [7.882, 3.749, 6.498], [4.82, 8.958, 9.213], [12.067, 10.791, 11.144], [6.045, 1.002, 6.573], [2.689, 9.925, 8.769], [8.536, 11.683, 9.644], [10.464, 9.962, 3.997], [4.627, 1.023, 9.806], [1.803, 3.934, 12.39], [11.283, 1.199, 4.026], [12.14, 3.448, 0.56], [4.357, 4.709, 6.865], [9.684, 2.606, 10.16], [7.585, 5.097, 11.49], [5.266, 4.334, 1.49], [0.879, 5.267, 5.496], [5.298, 11.427, 5.985], [11.73, 6.945, 8.351], [11.79, 4.882, 7.18], [12.181, 3.099, 2.969], [12.021, 0.903, 8.314], [5.761, 5.059, 10.095], [7.785, 6.923, 7.663], [6.194, 9.84, 2.009], [8.277, 1.528, 6.677], [1.827, 3.923, 10.009], [5.432, 0.78, 2.683], [6.641, 3.903, 4.521], [2.429, 5.898, 1.183], [5.204, 7.744, 5.384], [2.403, 10.89, 2.984], [11.801, 10.513, 0.977], [9.439, 7.496, 1.734], [0.485, 0.282, 10.374], [1.157, 9.244, 10.423], [5.884, 8.37, 0.272], [6.47, 4.99, 7.898], [9.227, 4.452, 1.852], [4.244, 6.848, 10.169], [8.029, 7.086, 3.556], [3.806, 7.365, 12.419], [7.978, 11.192, 1.305], [1.826, 11.385, 5.197], [2.754, 0.478, 11.081], [1.166, 9.351, 1.744], [2.46, 9.257, 12.321], [3.509, 4.843, 3.005], [9.758, 9.789, 1.779], [3.79, 11.135, 12.177]]}}, "run_times": ["melt and quenches on learned NEPs in LAMMPS, and an anneal on PET-MAD-S 1.6, 6 runs (115 to 116 atoms): 5,440 to 5,522 s each on 4 vCPUs (AMD EPYC).", "r²SCAN+rVV10 relaxation in VASP, 6 runs (115 to 116 atoms): 159 to 945 s each on 16 vCPUs (AMD EPYC, Intel Xeon).", "r²SCAN response to a field in VASP, 2 runs (115 to 116 atoms): 897 to 1,106 s each on 16 vCPUs (AMD EPYC).", "r²SCAN+rVV10 force constants in VASP, 2 runs (115 to 116 atoms): 339 to 343 s each on 16 vCPUs (AMD EPYC).", "r²SCAN+rVV10 elastic constants in VASP, 6 runs (115 to 116 atoms): 503 to 673 s each on 16 vCPUs (AMD EPYC, Intel Xeon).", "HSE06 levels in VASP, 4 runs (115 to 116 atoms): 74 to 367 s each on 16 vCPUs (AMD EPYC).", "r²SCAN optical spectrum in VASP, 4 runs (115 to 116 atoms): 205 to 349 s each on 16 vCPUs (AMD EPYC).", "r²SCAN response to a field in VASP, with no result, 2 runs: 36 to 47 s each on 16 vCPUs (AMD EPYC)."]}